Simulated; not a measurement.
{"material": "amorphous SiO₂/largely crystalline HfO₂ with an oxide layer of 75% Tb and 25% Ca", "family": "dipole layers between amorphous silica and largely crystalline hafnia", "design": {"dopant": "Tb", "codopant": "Ca", "share": 25}, "added_cations_1e14_per_cm2": {"Ca": 1.81, "Tb": 5.44}, "method": "Learned potentials made this structure. NEP89 quenched the two films, and PET-MAD relaxed them, and then, with every mass set to 25 u, melted the middle of the stack at 5000 K, held it at 3200 K for 4.5 ps, cooled it to 1400 K in 9 ps and then to 100 K, and relaxed it. r²SCAN in our DFT code at 500 eV (PAW, Γ point, dipole correction) then relaxed it for up to 12 steps, towards 0.12 eV/Å. Atoms tagged 0 stayed where the potentials put them, and those tagged 2 moved as one body. The undoped stacks' and crystalline oxides' values were calculated beforehand in our DFT code, with the same PAW files. A threshold shift is the vacuum step of a blank, which is the same stack with a layer of HfO₂, less this stack's. The learned potential is poor for open 4f shells, so it melted Y in place of Tb, and only the DFT relaxation tells the two apart. There Tb is trivalent, with its 4f electrons held in the core, so their levels are left out of the gap.", "check_against_measurements": "This method missed its check: for six elements, differences between mean shifts were 0.32 V off, where 0.25 was allowed and predicting no change gives 0.44. That supports a large change's direction, and not its size. The other quantities are unchecked. No measured shift was compared for Ca. No measured shift was compared for Tb.", "limits": "There is no silicon channel, gate metal or fixed charge, and the layer was put at the interface by hand. The potentials have no explicit long-range electrostatics. PET-MAD's energies favour large dipoles more than r²SCAN's do, so it probably exaggerates differences between layers. The slab's free faces can set its gap. The melt's height is fixed by an assumed volume for each oxide, which the added thickness mostly repeats.", "note": "This is one small glass. Its step scatters from glass to glass by 0.6 to 1.2 V, depending on the layer, so only the mean of many is a prediction. A state's shares are as our DFT code divides it among the atoms, and another division would give other shares.", "caution": "Some of these results are doubtful; see the notes after them.", "zero_of_the_shifts": "The blank only adds HfO₂ to HfO₂, which should shift nothing, yet its vacuum step lies 0.26 ± 0.05 V from that of the stack with no layer, for an unknown cause. So the zero of these shifts is unsure by about that much, and those from the blank were mostly more negative than the measured ones.", "threshold_shift_of_all_cells_V": {"mean": -0.544, "standard_error": 0.074, "cells": 127, "mean_from_the_stack_with_no_layer": -0.282}, "r2SCAN": {"vacuum_step_hafnia_less_silica_eV": -1.198, "slab_gap_eV": 4.248, "highest_filled_state_shares": {"Si": 0.0, "O": 0.95, "Hf": 0.02, "Ca": 0.01, "Tb": 0.02}, "lowest_empty_state_shares": {"Si": 0.0, "O": 0.4, "Hf": 0.59, "Ca": 0.0, "Tb": 0.01}, "threshold_shift_V": -0.777, "largest_force_left_eV_per_angstrom": 0.084, "dopants": {"Ca": {"effective_coordination_number": 4.58, "oxygen_bond_angstrom": 2.354, "share_of_its_oxygens_on_Si": 0.5, "share_of_its_oxygens_on_Hf": 0.5}, "Tb": {"effective_coordination_number": 5.62, "oxygen_bond_angstrom": 2.279, "share_of_its_oxygens_on_Si": 0.34, "share_of_its_oxygens_on_Hf": 0.72}}, "Si_O_Si_bridges": 43, "oxygens_on_one_Si": 10, "O_O_bonds": 0}, "structure_from_the_learned_potentials": {"cell_angstrom": [10.5, 10.5, 29.0], "elements": "Si Si O O O Si O Si Si O O Si O O Si O O O O O O Si O O Si Si Si Si O O O Si O O O O Si O Si O O O O O Si O O O Si O O Si O Si O O Si O O O Si O Si O O O O O Si O Si O O O O Hf O Hf O Hf O O Hf O Hf Hf O O Hf O O O Hf O Hf O Hf O O O Hf O Hf O Hf Hf O Hf O O O O O O O O O O O O Hf O O O O Hf Hf O O Hf O O O Hf Hf Hf O Hf O O Hf O O O O Ca O O Tb O O O Tb O O Tb Tb O Tb Tb Ca O O", "tags": "0110110001000111101101101011110110011101111111001001001110100000110001002121111122221222211212122111112211122121112121212212121212222122211122111111111111111111111", "positions_angstrom": [[5.265, 9.789, 6.227], [7.522, 5.78, 9.286], [0.988, 2.466, 15.642], [4.364, 3.748, 6.632], [8.568, 5.182, 10.425], [1.519, 3.713, 14.861], [2.082, 4.79, 7.282], [4.171, 7.804, 8.24], [0.012, 1.104, 6.954], [5.639, 8.222, 12.223], [4.382, 6.175, 7.96], [0.307, 8.926, 5.962], [2.952, 1.602, 7.437], [9.346, 1.547, 13.131], [9.056, 9.398, 10.926], [6.832, 1.087, 12.509], [4.497, 5.943, 11.688], [5.263, 8.869, 7.605], [7.588, 9.925, 10.523], [9.995, 0.243, 10.953], [6.665, 4.502, 8.753], [5.247, 7.315, 11.006], [1.805, 2.933, 9.177], [0.81, 10.486, 6.066], [10.297, 1.585, 11.812], [8.231, 9.89, 6.199], [2.22, 0.464, 13.418], [5.506, 4.753, 12.238], [2.256, 3.783, 13.341], [10.082, 2.971, 11.002], [0.596, 0.721, 8.452], [6.745, 0.711, 10.935], [0.337, 9.668, 18.192], [3.448, 6.298, 5.591], [4.139, 8.991, 5.301], [6.784, 5.292, 13.022], [3.742, 0.629, 11.129], [7.291, 2.003, 10.082], [2.056, 1.378, 8.77], [1.268, 1.398, 12.445], [9.42, 8.302, 9.771], [3.21, 10.18, 12.346], [4.207, 7.917, 9.862], [4.798, 3.805, 13.402], [10.086, 4.501, 10.389], [3.702, 2.187, 11.635], [1.498, 8.148, 5.171], [10.365, 4.466, 8.759], [7.861, 1.336, 13.74], [6.758, 9.815, 5.541], [2.825, 8.132, 7.382], [6.267, 3.175, 9.596], [8.307, 6.558, 8.052], [2.994, 7.885, 5.774], [3.288, 1.544, 14.116], [2.755, 0.466, 9.87], [3.557, 2.801, 13.119], [8.932, 0.849, 6.591], [0.534, 4.959, 14.565], [9.318, 9.075, 5.273], [3.603, 5.219, 6.852], [0.397, 2.699, 6.844], [4.455, 2.186, 7.239], [5.073, 0.924, 6.402], [5.725, 3.786, 10.978], [0.387, 5.479, 11.388], [5.297, 2.321, 8.638], [10.45, 8.149, 7.381], [1.056, 3.74, 7.952], [6.56, 6.77, 10.139], [9.045, 8.014, 8.21], [8.076, 9.159, 7.632], [2.025, 5.659, 23.769], [5.302, 1.811, 19.481], [9.021, 5.659, 23.765], [10.188, 6.419, 15.831], [7.213, 7.592, 18.01], [3.822, 5.919, 19.694], [2.645, 4.315, 15.886], [7.27, 0.745, 19.719], [9.014, 2.849, 23.825], [2.019, 0.408, 23.775], [0.272, 1.7, 23.403], [0.276, 0.447, 21.819], [8.989, 3.276, 18.583], [9.027, 9.538, 22.305], [9.026, 0.41, 23.777], [0.271, 3.173, 22.017], [3.773, 6.948, 23.401], [8.981, 1.876, 20.094], [5.586, 9.83, 20.074], [5.522, 8.098, 23.828], [8.894, 8.728, 18.179], [5.518, 0.408, 23.761], [2.047, 8.512, 18.346], [7.28, 0.441, 21.819], [2.023, 4.286, 22.298], [9.437, 8.292, 16.274], [2.0, 4.526, 20.126], [5.33, 2.791, 16.512], [5.618, 3.463, 18.327], [7.295, 10.1, 18.044], [9.018, 4.284, 22.299], [7.259, 5.695, 21.819], [0.382, 5.735, 19.697], [3.709, 0.556, 19.762], [5.362, 7.178, 19.794], [5.516, 4.288, 22.302], [2.025, 2.851, 23.826], [9.482, 7.141, 19.248], [2.023, 8.101, 23.827], [9.112, 4.58, 20.161], [1.975, 9.779, 20.2], [2.159, 1.713, 19.333], [7.277, 8.419, 22.016], [10.444, 1.985, 18.101], [5.518, 5.656, 23.78], [8.958, 9.837, 20.059], [3.761, 0.439, 21.814], [3.615, 9.852, 18.194], [5.523, 9.53, 22.298], [5.515, 2.849, 23.826], [1.986, 7.072, 19.728], [3.774, 8.415, 22.008], [0.063, 7.294, 14.043], [3.768, 1.699, 23.395], [3.427, 6.131, 16.27], [3.77, 3.163, 22.0], [8.48, 5.705, 15.243], [7.272, 6.948, 23.403], [0.276, 8.419, 22.006], [0.277, 5.696, 21.814], [7.265, 3.169, 22.007], [0.267, 0.656, 19.632], [0.276, 6.952, 23.397], [2.024, 9.537, 22.3], [3.777, 5.692, 21.817], [5.504, 8.652, 18.193], [3.871, 4.666, 18.083], [3.09, 6.962, 14.483], [7.268, 1.702, 23.397], [9.028, 8.098, 23.829], [7.309, 4.57, 17.965], [5.48, 4.567, 20.156], [0.04, 4.687, 17.915], [8.753, 6.371, 12.699], [5.466, 9.397, 16.266], [7.388, 2.092, 18.096], [7.295, 6.108, 19.608], [5.308, 6.141, 15.743], [3.828, 7.362, 17.871], [9.094, 8.69, 12.364], [1.713, 6.158, 13.057], [5.219, 0.326, 10.618], [7.337, 2.471, 14.724], [6.474, 0.869, 16.296], [1.767, 3.181, 17.713], [1.44, 7.069, 16.944], [6.676, 4.544, 15.263], [9.867, 9.378, 14.381], [5.149, 8.088, 14.389], [7.936, 0.03, 14.711], [1.399, 10.021, 14.359]]}, "structure_after_r2SCAN": {"cell_angstrom": [10.5, 10.5, 29.0], "elements": "Si Si O O O Si O Si Si O O Si O O Si O O O O O O Si O O Si Si Si Si O O O Si O O O O Si O Si O O O O O Si O O O Si O O Si O Si O O Si O O O Si O Si O O O O O Si O Si O O O O Hf O Hf O Hf O O Hf O Hf Hf O O Hf O O O Hf O Hf O Hf O O O Hf O Hf O Hf Hf O Hf O O O O O O O O O O O O Hf O O O O Hf Hf O O Hf O O O Hf Hf Hf O Hf O O Hf O O O O Ca O O Tb O O O Tb O O Tb Tb O Tb Tb Ca O O", "tags": "0110110001000111101101101011110110011101111111001001001110100000110001002121111122221222211212122111112211122121112121212212121212222122211122111111111111111111111", "positions_angstrom": [[5.265, 9.789, 6.227], [7.507, 5.787, 9.27], [0.847, 2.556, 15.527], [4.364, 3.748, 6.632], [8.523, 5.173, 10.413], [1.258, 3.814, 14.697], [2.082, 4.79, 7.282], [4.171, 7.804, 8.24], [0.012, 1.104, 6.954], [5.672, 8.253, 12.156], [4.382, 6.175, 7.96], [0.307, 8.926, 5.962], [2.952, 1.602, 7.437], [9.318, 1.551, 13.127], [9.007, 9.444, 10.886], [6.812, 1.087, 12.481], [4.442, 5.999, 11.588], [5.263, 8.869, 7.605], [7.543, 9.951, 10.443], [9.936, 0.297, 10.903], [6.665, 4.502, 8.753], [5.239, 7.348, 10.957], [1.809, 2.933, 9.172], [0.81, 10.486, 6.066], [10.257, 1.608, 11.795], [8.231, 9.89, 6.199], [2.185, 0.51, 13.441], [5.4, 4.792, 12.155], [2.095, 3.836, 13.236], [10.064, 3.014, 11.023], [0.596, 0.721, 8.452], [6.719, 0.732, 10.908], [0.023, 9.889, 17.971], [3.448, 6.298, 5.591], [4.139, 8.991, 5.301], [6.683, 5.327, 12.918], [3.709, 0.665, 11.143], [7.286, 2.038, 10.086], [2.056, 1.378, 8.77], [1.224, 1.381, 12.422], [9.41, 8.324, 9.767], [3.212, 10.229, 12.389], [4.187, 7.968, 9.844], [4.64, 3.919, 13.338], [10.05, 4.524, 10.37], [3.618, 2.228, 11.615], [1.498, 8.148, 5.171], [10.365, 4.466, 8.759], [7.813, 1.408, 13.716], [6.758, 9.815, 5.541], [2.825, 8.132, 7.382], [6.249, 3.188, 9.591], [8.307, 6.558, 8.052], [2.994, 7.885, 5.774], [3.221, 1.64, 14.105], [2.73, 0.462, 9.882], [3.422, 2.882, 13.075], [8.932, 0.849, 6.591], [0.184, 4.958, 14.324], [9.318, 9.075, 5.273], [3.603, 5.219, 6.852], [0.397, 2.699, 6.844], [4.455, 2.186, 7.239], [5.073, 0.924, 6.402], [5.624, 3.777, 10.94], [0.355, 5.559, 11.276], [5.297, 2.321, 8.638], [10.45, 8.149, 7.381], [1.056, 3.74, 7.952], [6.537, 6.797, 10.08], [9.045, 8.014, 8.21], [8.076, 9.159, 7.632], [1.7, 5.855, 23.553], [4.966, 1.995, 19.229], [8.695, 5.855, 23.55], [9.99, 6.445, 15.76], [6.901, 7.799, 17.812], [3.525, 6.144, 19.497], [2.283, 4.603, 15.708], [6.96, 0.936, 19.519], [8.688, 3.046, 23.609], [1.694, 0.604, 23.559], [-0.054, 1.896, 23.187], [-0.05, 0.643, 21.604], [8.672, 3.467, 18.382], [8.702, 9.734, 22.09], [8.7, 0.606, 23.561], [-0.055, 3.369, 21.801], [3.447, 7.145, 23.185], [8.663, 2.077, 19.895], [5.267, 10.035, 19.872], [5.197, 8.295, 23.612], [8.588, 8.911, 17.976], [5.193, 0.604, 23.546], [1.745, 8.727, 18.134], [6.955, 0.638, 21.603], [1.698, 4.482, 22.082], [9.214, 8.319, 16.161], [1.657, 4.708, 19.866], [5.06, 3.019, 16.294], [5.313, 3.663, 18.12], [7.003, 10.302, 17.85], [8.692, 4.48, 22.084], [6.933, 5.891, 21.603], [0.073, 5.962, 19.495], [3.386, 0.748, 19.551], [5.062, 7.386, 19.627], [5.19, 4.484, 22.086], [1.7, 3.047, 23.61], [9.172, 7.355, 19.077], [1.697, 8.297, 23.611], [8.815, 4.775, 19.94], [1.654, 9.969, 19.982], [1.842, 1.913, 19.174], [6.952, 8.615, 21.8], [10.154, 2.229, 17.926], [5.192, 5.853, 23.564], [8.645, 10.038, 19.854], [3.435, 0.636, 21.598], [3.299, 10.061, 17.974], [5.198, 9.726, 22.082], [5.19, 3.045, 23.61], [1.677, 7.278, 19.535], [3.448, 8.611, 21.792], [-0.04, 7.364, 13.994], [3.442, 1.895, 23.179], [3.213, 6.339, 16.11], [3.444, 3.359, 21.785], [8.26, 5.884, 15.093], [6.946, 7.144, 23.187], [-0.05, 8.615, 21.79], [-0.048, 5.892, 21.598], [6.94, 3.365, 21.791], [-0.048, 0.86, 19.423], [-0.05, 7.148, 23.181], [1.699, 9.733, 22.084], [3.451, 5.888, 21.601], [5.206, 8.862, 18.014], [3.58, 4.877, 17.885], [2.936, 7.178, 14.342], [6.943, 1.898, 23.181], [8.702, 8.295, 23.613], [7.009, 4.762, 17.733], [5.172, 4.764, 19.941], [-0.289, 4.957, 17.641], [8.618, 6.446, 12.708], [5.175, 9.579, 16.094], [7.074, 2.292, 17.916], [6.998, 6.296, 19.396], [5.097, 6.305, 15.61], [3.55, 7.574, 17.712], [9.018, 8.775, 12.339], [1.557, 6.249, 12.969], [5.182, 0.376, 10.618], [7.231, 2.593, 14.608], [6.188, 1.05, 16.107], [1.503, 3.432, 17.584], [1.206, 7.251, 16.786], [6.47, 4.683, 15.147], [9.796, 9.463, 14.349], [4.979, 8.248, 14.25], [7.84, 0.141, 14.736], [1.374, 10.076, 14.396]]}, "notes_on_the_results": {"known_limit": "Where our DFT code holds a lanthanide's 4f shell in the core, it uses pslibrary's PAW files with an added f projector. That projector was set by agreement with VASP, so a repeat in VASP isn't wholly independent. "}, "run_times": ["melt and quench of 2 cells with the learned potential PET-MAD, 64 runs (163 atoms): 2,043 to 5,479 s each on 4 vCPUs (AMD EPYC, Intel Xeon).", "r²SCAN relaxation in our DFT code, 127 runs (163 atoms): 131 to 1,026 s each on 16 vCPUs (AMD EPYC, Intel Xeon).", "HSE06 single point in our DFT code, 4 runs (163 atoms): 568 to 912 s each on 16 vCPUs (AMD EPYC, Intel Xeon)."]}